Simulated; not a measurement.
{"formula": "Mg5SeS4", "space_group": "I4/mmm", "property": "Seebeck coefficient against doping and temperature", "of": {"carriers": "holes"}, "method": {"name": "Boltzmann equation at a constant relaxation time, on HSE06's bands with spin–orbit coupling, as our own script fitted them to its levels and r²SCAN's", "program": "The DFT code and BoltzTraP2 26.3.1", "known_error": "In our only tests with gaps over 1 eV in r²SCAN, on three oxides and TiCoSb, whose gaps reach 2.2 eV, it fell short of all 14 measured coefficients, typically by a third. Our checks add no k-points between the lines that a note describes, so a value can occasionally be off by several times what they show, above all where many bands cross near an edge, as in a supercell."}, "notes": ["Each mass is that of one parabolic band with as many holes and the same conductivity or Seebeck coefficient.", "The values without an axis are for grains of all orientations side by side.", "While one sign of carrier conducts, the coefficient depends on how the relaxation time changes with energy, and not on its length. The second set of values has scattering in proportion to the density of states, which in doped crystals missed measurements by more, nearly always falling short, and sometimes had the wrong sign.", "Doping only moves the Fermi level in the static crystal's bands, which is crude at 10²¹ per cm³. Phonon drag and polarons are left out, and whether the crystal can be so doped or so heated isn't calculated.", "The remaining notes are on the crystal's structure and ground state.", "The gap in r²SCAN is typically 20 to 30% too narrow, by our tests."], "structure": {"cell": {"a": 3.722, "c": 26.274}, "sites": [["Mg", "2a", 0, 0, 0], ["Mg", "4e", 0, 0, 0.2003], ["Mg", "4e", 0, 0, 0.3964], ["Se", "2b", 0, 0, 0.5], ["S", "4e", 0, 0, 0.1018], ["S", "4e", 0, 0, 0.2989]], "relaxed_in": "r²SCAN", "starting_structure": "a calculated one from the Alexandria database"}, "values": {"net_doping_per_cm3": [1e+18, 1e+19, 1e+20, 1e+21], "seebeck_coefficient_microvolt_per_K": {"300 K": [581, 386, 209, 84], "600 K": [706, 508, 314, 147], "900 K": [769, 571, 374, 191]}, "seebeck_coefficient_with_scattering_by_density_of_states_microvolt_per_K": {"300 K": [458, 266, 114, 50], "600 K": [606, 409, 224, 99], "900 K": [689, 491, 298, 141]}, "seebeck_coefficient_by_axis_microvolt_per_K": {"a": {"300 K": [586, 391, 217, 89], "600 K": [714, 516, 323, 152], "900 K": [775, 576, 380, 194]}, "c": {"300 K": [567, 371, 185, 62], "600 K": [671, 473, 280, 123], "900 K": [743, 545, 349, 178]}}, "conductivity_over_relaxation_time_1e18_per_ohm_m_s": {"300 K": [0.023, 0.23, 2.2, 17], "600 K": [0.019, 0.19, 1.8, 17], "900 K": [0.017, 0.17, 1.7, 16]}, "conductivity_over_relaxation_time_by_axis_1e18_per_ohm_m_s": {"a": {"300 K": [0.026, 0.26, 2.5, 21], "600 K": [0.023, 0.23, 2.2, 21], "900 K": [0.021, 0.21, 2.1, 21]}, "c": {"300 K": [0.017, 0.17, 1.6, 8.1], "600 K": [0.011, 0.11, 1.1, 7.8], "900 K": [0.0089, 0.089, 0.87, 7.4]}}, "fermi_level_below_the_valence_band_top_eV": {"300 K": [-0.09, -0.03, 0.03, 0.15], "600 K": [-0.27, -0.15, -0.03, 0.13], "900 K": [-0.47, -0.29, -0.11, 0.1]}, "conductivity_mass_in_electron_masses": {"300 K": [1.2, 1.2, 1.3, 1.7], "600 K": [1.5, 1.5, 1.5, 1.7], "900 K": [1.6, 1.6, 1.6, 1.7]}, "seebeck_mass_in_electron_masses": {"300 K": [2.0, 2.0, 2.2, 3.0], "600 K": [2.6, 2.6, 2.7, 3.0], "900 K": [2.8, 2.8, 2.8, 3.0]}, "highest_power_factor_over_relaxation_time_1e10_W_per_m_K2_s": {"300 K": 12, "600 K": 36, "900 K": 60}, "doping_at_that_power_factor_per_cm3": {"300 K": 1e+21, "600 K": 1e+21, "900 K": 1e+21}, "seebeck_coefficient_at_that_power_factor_microvolt_per_K": {"300 K": 84, "600 K": 147, "900 K": 191}, "with_a_coefficient_of_at_least_100_microvolt_per_K": {"highest_power_factor_over_relaxation_time_1e10_W_per_m_K2_s": {"300 K": 12}, "doping_at_that_power_factor_per_cm3": {"300 K": 6e+20}, "seebeck_coefficient_at_that_power_factor_microvolt_per_K": {"300 K": 104}}, "gap_of_these_bands_eV": 3.43}, "ground_state": {"method": "r²SCAN", "program": "dft", "energy_above_hull_meV_per_atom": 13, "magnetic_order": "none"}, "notes_on_the_results": {"notes": ["The bands are r²SCAN's, corrected by a fit to HSE06's own levels at 44 k-points. Near the edges the fit misses a point that is left out of it by about 1 meV, on average.", "The bands have a gap of 3.43 eV, against a gap of 3.15 eV in r²SCAN with spin–orbit coupling.", "The sums count the calculated bands' states within 1.2 eV of the band edges, with BoltzTraP2's limit on the Fermi function's argument (fd._FD_XMAX) set to 60. For the second set, our script finds the mean squared velocity at each energy in bins of 0.005 meV, on up to eight randomly shifted k-meshes.", "BoltzTraP2 interpolated the bands from 543 k-points that symmetry leaves distinct, and misses further points near the edges by about 1 meV. The crystal's lattice planes lie up to 13.1 Å apart, so each k-point near a band edge was put on a line of 16 across the zone, at right angles to those planes. As a check, the sums were repeated with lines of half as many, and with a Fourier series that is smoother from one line to the next, each time with other random shifts. That changes the given tables of Seebeck coefficients and conductivities by 2% or less, with a coefficient's size taken as at least 86 μV/K and at most 500.", "The highest power factor is sought among the dopings of 10¹⁷ to 10²¹ per cm³ that give the coefficient the carriers' own sign, and leave the Fermi level within 0.5 eV of the gap. At 300, 600 and 900 K it is still rising at one of those limits. At 300 K its coefficient is under 100 μV/K in size, so the carriers' own conduction of heat would leave a poor thermoelectric."]}, "run_times": {"this_property": ["r²SCAN+SOC single point with band energies, 6 runs (10 atoms, 49 k-points): from 12 s (bands at 30 k-points) to 39 s (bands at 129 k-points) on 16 vCPUs, summing to 2.5 min.", "r²SCAN+SOC single point with band energies, 2 runs (10 atoms, 49 k-points): 9 s (bands at 3 k-points) and 11 s (bands at 6 k-points) on 4 vCPUs (AMD EPYC).", "Gaussian-process model of a hybrid's correction to the bands, 3 runs: 1 s each on 4 vCPUs (AMD EPYC), summing to 3 s.", "HSE06+SOC single point with band energies, 2 runs (10 atoms, 25 k-points, light settings): 85 s (bands at 21 k-points) and 2.5 min (bands at 17 k-points) on 16 vCPUs.", "BoltzTraP2, band interpolation and Boltzmann transport, 3 runs (10 atoms, 10 bands): from 46 s to 54 s (both of those: 543 irreducible k-points) on 4 vCPUs (AMD EPYC), summing to 2.5 min.", "Together these used 1.9 vCPU-hours."]}}